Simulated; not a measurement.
{"formula": "C8H7NO4S", "space_group": "P-1", "property": "band gap under pressure", "method": {"name": "r²SCAN+rVV10, from cells of slightly less and more volume with the shape and atoms relaxed, at 0 K", "program": "dft", "known_error": "In our tests of r²SCAN on nine mostly stiff crystals without moments, the gap's dE/d ln V was on average 1.0 eV from the measured one and its dE/dP 7 meV per GPa, though a soft crystal's error per GPa can be many times that."}, "notes": ["Its molecules, chains or layers are only weakly bound to one another, so the modulus, and any slope per GPa, is rough."], "caution": "The crystal's structure or ground state is in some doubt; see the notes after the results.", "structure": {"cell": {"a": 6.928, "b": 7.83, "c": 7.982, "alpha": 73.85, "beta": 85.46, "gamma": 81.56}, "sites": [["C", "2i", 0.0703, 0.2547, 0.1135], ["C", "2i", 0.1211, 0.0584, 0.2011], ["C", "2i", 0.2099, 0.6772, 0.4367], ["C", "2i", 0.2424, 0.4989, 0.5312], ["C", "2i", 0.2612, 0.8111, 0.5041], ["C", "2i", 0.3275, 0.4548, 0.6925], ["C", "2i", 0.3432, 0.7632, 0.6694], ["C", "2i", 0.378, 0.5862, 0.762], ["H", "2i", 0.0124, 1.0058, 0.7747], ["H", "2i", 0.0596, 0.5806, 0.0808], ["H", "2i", 0.1461, 0.7114, 0.3103], ["H", "2i", 0.2198, 0.998, 0.1129], ["H", "2i", 0.2056, 0.3944, 0.4793], ["H", "2i", 0.3807, 0.8659, 0.7234], ["H", "2i", 0.4433, 0.5499, 0.8874], ["O", "2i", 0.0262, 0.7146, 0.029], ["O", "2i", 0.1161, 0.3735, 0.17], ["O", "2i", 0.3047, 0.1553, 0.7377], ["O", "2i", 0.4608, 0.2332, 0.924], ["N", "2i", 0.3671, 0.2697, 0.7903], ["S", "2i", 0.2354, 0.0394, 0.4017]], "relaxed_in": "r²SCAN+rVV10", "starting_structure": "a measured one from the Crystallography Open Database"}, "values": {"gap_slope_with_pressure_meV_per_GPa": -114, "gap_slope_with_log_volume_eV": 1.51, "least_direct_gap_slope_with_log_volume_eV": 1.39, "hydrostatic_bulk_modulus_GPa": 13.3}, "ground_state": {"method": "r²SCAN+rVV10", "program": "dft", "energy_above_hull_meV_per_atom": 351, "band_gap_eV": 1.92, "magnetic_order": "none"}, "notes_on_the_results": {"notes": ["With 2% less and more volume (steps of 0.02 in ln V), and the shape and atoms relaxed, the pressure changes by +0.29 and −0.24 GPa, which is a bulk modulus of 13.3 GPa. Each 1% of volume changes a by 0.67%, b by 0.16% and c by 0.24%, and the angles too.", "The r²SCAN+rVV10 gap changes by −30 meV when squeezed and by +31 meV when stretched, so dE/d ln V is 1.51 eV and dE/dP is −113.6 meV per GPa.", "The least direct gap changes by −27 meV when squeezed and by +28 meV when stretched, so its dE/d ln V is 1.39 eV and its dE/dP is −104.3 meV per GPa.", "The remaining notes are on the crystal's structure and ground state.", "In our tests on crystals of molecules, so narrow a gap in r²SCAN+rVV10 was typically 25 to 40% narrower than HSE06's, which may itself be too narrow."]}, "run_times": {"this_property": ["r²SCAN+rVV10 relaxation in a fixed cell, 11 runs (42 atoms, 96 k-points): from 15 s (1 step) to 1.7 min (9 steps) on 16 vCPUs (Intel Xeon), summing to 9.9 min.", "r²SCAN+rVV10 single point with band energies, 3 runs (42 atoms, 24 k-points): from 14 s to 16 s (both of those: bands at 79 k-points) on 16 vCPUs (Intel Xeon), summing to 44 s.", "Together these used 2.8 vCPU-hours."]}}